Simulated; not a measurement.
{"formula": "HfPdAuIn", "space_group": "F-43m", "property": "band gap", "method": {"name": "HSE06, without phonons or spin–orbit coupling", "program": "dft", "known_error": "In our tests HSE06 closed several narrow gaps, of up to 0.3 eV, and an optical one of 0.75 eV. A zero can also be false where the real crystal has a lower symmetry."}, "structure": {"cell": {"a": 6.639}, "sites": [["Hf", "4a", 0, 0, 0], ["Pd", "4c", 0.25, 0.25, 0.25], ["Au", "4d", 0.75, 0.75, 0.75], ["In", "4b", 0.5, 0.5, 0.5]], "relaxed_in": "r²SCAN", "starting_structure": "a calculated one from the Alexandria database"}, "values": {"band_gap_eV": 0.0, "band_gap_with_spin_orbit_eV": null}, "ground_state": {"method": "r²SCAN", "program": "dft", "energy_above_hull_meV_per_atom": 68, "band_gap_eV": 0.0, "band_gap_with_spin_orbit_eV": 0.0, "magnetic_order": "none"}, "notes_on_the_results": {"notes": ["HSE06 with spin–orbit coupling wasn't run, since so plain a metal would have no gap with it either."]}, "run_times": {"this_property": ["HSE06 single point with band energies (4 atoms, 6×6×6 k-mesh, bands at 2 k-points): 16 s on 16 vCPUs (AMD EPYC)."]}}